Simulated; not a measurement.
{"what": "The passage of one HF molecule from the gas through monolayer 1H-MoS₂ with a hole of one ring (three Mo and three S columns).", "series": ["Gases through monolayer 1H-MoS₂ with a hole of one ring (three Mo and three S columns) (the gas changes)", "HF through openings in monolayer 1H-MoS₂ (the opening changes)", "HF through sheets with a hole of one ring (three metal and three chalcogen columns) (the sheet changes)"], "method": "Plane-wave PAW DFT in VASP 6.6.1, with Gaussian smearing of 0.01 eV, and a correction of the energy for the cell's dipole. Structures, and every value that names no other method, are from r²SCAN+rVV10 on Γ alone, at its own lattice constant. Structures, paths and vibrations are on quicker settings (450 eV, coarser grids and softer datasets), and the values under energies are single points at 500 eV. At each minimum and top the next lower total moment was tried too. So was the next higher, if the free guest and the empty sheet have that much, if moments were opposed, or if the gap for turning a spin was under 1.2 eV. Where a low-lying state had two or more unpaired electrons on separate atoms, one start with those opposed was tried as well. The values of HSE06+D3(BJ), rev-vdW-DF2, RPBE+D3(0) are single points at those structures, from r²SCAN+rVV10's lowest spin state and any of another total within 0.4 eV, and not their own minima or saddles. D3 is added by the library dftd3, with no three-body term. Each value under energies includes the change that r²SCAN+rVV10 gave on a shifted 2×2 k-mesh. The periodic cell is neutral, with one guest, and the sheet free-standing, with no substrate or field. Spin is collinear, with no spin–orbit coupling. Energies are static, with no zero-point or thermal terms, except where they say so.", "search": "The learned potential PET-MAD-S 1.6 proposed the structures. It relaxed the gas from 36 random places and turns within the sheet, each at a fixed height and within 3.9 Å of the defect's middle, and from ten above it. From 0 of the lowest of those in which the gas and the sheet stayed whole, it pulled the gas out to both sides, which gave no whole way through. For its well, r²SCAN+rVV10 also relaxed the gas from just over that middle, in two turns. Minima were relaxed in r²SCAN+rVV10 with every atom free and the cell fixed. No way was tried on which the gas comes out in pieces or changes atoms with the sheet, and reactions weren't searched for, so a lower route or minimum may exist.", "lab_check": "This kind missed four of its five marks against measurements, in r²SCAN+rVV10, one of them only for want of two rates. The barriers out of bilayer silica's cage for Ar, Kr and Xe are 1% under, 11% over and 22% over those that we infer from release temperatures on Ru (Zhong et al., Adv. Funct. Mater. 29, 1806583), so their rise from Ar to Xe is 57% too steep. Ten wells on graphene are 19% deeper in all than values scaled from graphite's, and neon's twice as deep. Three wells' heights are within 4%. Of twelve measured limits on rates through perfect sheets, ten are met, and for two we have no rate. We found no measured barrier for a known vacancy, boundary or hole, so those are unchecked.", "known_errors": "The search can miss a lower path or minimum. Eight random cases were searched again, harder and from another seed: seven gave the same within 2 meV, and one a top 16% higher. In cells 1.8 times as large, three cases on graphene and h-BN had tops and wells within 7%. The other functionals are at the main one's lattice constant, so part of their spread is strain. In graphene and h-BN, RPBE gains about 0.8 eV for each Å by which the sheet's bonds lengthen in all, which can be most of a low barrier, and rev-vdW-DF2 a third of that. On the chalcogenides that turns the relaxations' noise into up to 0.01 eV, or all of helium's well. ", "definitions": "Energies count from the free, relaxed gas and the empty sheet, unless they say otherwise. The path runs from above the sheet to below it. A height is that of the gas's centre of mass over the sheet's middle plane, as that lies about the opening. A well is a minimum in which the gas is whole, and none of its atoms lies within 1.2 times their covalent radii's sum of one of the sheet's. A minimum that fails that test counts as bonded, but for a noble gas's. The energy that is simply called the well's is that of the lowest before the path's first hump, or where the faces are alike, of any deeper one after its last, whose mirror image would come first. One within the opening is any between the first and last humps, and can lie outside the sheet. The contacts are the shortest, and the tightest for the atoms' covalent radii, and needn't be whole shells. An element's widening is the mean move, away from the gas and within the sheet's plane, of its atom that is nearest to the gas and any up to 0.3 Å further. A tilt is the angle of the line from its F to its H from the upward normal.", "doubts": ["Some of these results are doubtful; see the notes after them."], "empty_sheet": {"cell": "Mo24S48", "lattice_constant_A": 3.176, "faces_are_alike": true, "widest_straight_channel_radius_to_the_nuclei_A": 3.45, "cell_moment_muB": 0, "largest_opposed_moments_in_the_atoms'_spheres_muB": {"HSE06+D3(BJ)": [0.58, -0.56]}, "gap_between_the_cells_levels_at_Γ_eV": {"HSE06+D3(BJ)": 0.88}, "about": "This is the lowest form that was found from starts near the plain cut. One whose atoms have hopped to other sites could be lower.", "largest_move_as_the_opening_relaxed_A": 0.22}, "free_gas": {"bonds_A": ["F–H 0.928"], "moment_muB": 0}, "outcome": "There is no barrier to give, as the learned potential found no way on which the gas came through whole and left the sheet's atoms in their places. DFT didn't test that. The search met a minimum in which the gas has broken, 2.29 eV under the free gas in r²SCAN+rVV10, which includes any change in the sheet's own form. The barrier to that wasn't calculated.", "energies": {"bonded_minimum_over_the_free_gas_eV": {"r²SCAN+rVV10": -2.29, "HSE06+D3(BJ)": -2.24, "rev-vdW-DF2": -2.07, "RPBE+D3(0)": -1.93}}, "bonded_minimum": {"height_A": 0.45, "from_the_axis_A": 1.72, "tilt_degrees": 65, "own_bonds_A": ["F–H 2.169"], "closest_contacts_A": ["F to Mo 1.90", "H to S 1.35"], "bader_charge_e": -0.64, "largest_move_of_a_sheet_atom_A": 0.3, "cell_moment_muB": {"r²SCAN+rVV10": 0.0, "HSE06+D3(BJ)": 2.0, "rev-vdW-DF2": 0.0, "RPBE+D3(0)": 0.0}, "largest_opposed_moments_in_the_atoms'_spheres_muB": {"HSE06+D3(BJ)": [1.04, -0.26]}, "gap_between_the_cells_levels_at_Γ_eV": {"r²SCAN+rVV10": 0.39, "HSE06+D3(BJ)": 0.62}}, "structures": {"about": "Cartesian positions in Å, from r²SCAN+rVV10, of the guest and then of 24 of the sheet's atoms about its way.", "cell": [[14.29, 8.25, 0.0], [-14.29, 8.25, 0.0], [0.0, 0.0, 17.0]], "empty": ["Mo 4.66 -0.90 0.00", "Mo 3.16 1.83 0.00", "S 4.70 0.93 1.55", "S 4.70 0.93 -1.55", "S -3.15 3.60 1.56", "S -3.15 3.60 -1.55", "Mo -1.55 4.48 0.00", "S 0.00 3.46 1.52", "S 0.00 3.45 -1.51", "Mo 1.55 4.48 0.00", "S 3.15 3.60 1.56", "S 3.15 3.61 -1.56", "S -1.55 -4.53 1.56", "Mo 0.00 -3.66 0.00", "S 1.55 -4.53 1.55", "S 1.55 -4.53 -1.56", "Mo 3.10 -3.58 0.00", "S 2.99 -1.72 1.51", "S 3.00 -1.72 -1.52", "S -2.99 -1.72 1.51", "S -2.99 -1.72 -1.51", "S -4.70 0.93 1.55", "S -4.70 0.93 -1.55", "Mo -3.16 1.83 0.00"], "bonded_minimum": ["F 1.45 0.96 0.43", "H 0.06 2.37 1.33", "Mo 4.66 -0.94 0.01", "Mo 3.08 1.83 0.03", "S 4.67 0.92 1.53", "S 4.64 0.93 -1.53", "S -3.21 3.63 1.56", "S -3.17 3.65 -1.56", "Mo -1.62 4.53 0.04", "S -0.02 3.65 1.75", "S -0.03 3.36 -1.30", "Mo 1.57 4.53 0.04", "S 3.17 3.62 1.56", "S 3.13 3.60 -1.54", "S -1.53 -4.52 1.54", "Mo 0.03 -3.68 -0.01", "S 1.56 -4.57 1.55", "S 1.56 -4.57 -1.57", "Mo 3.12 -3.65 0.00", "S 3.06 -1.82 1.53", "S 3.02 -1.78 -1.50", "S -2.99 -1.72 1.49", "S -2.99 -1.73 -1.53", "S -4.69 0.93 1.53", "S -4.68 0.94 -1.58", "Mo -3.17 1.87 -0.01"]}, "notes_on_the_results": {"doubts": ["1 of the proposed minima didn't relax in DFT, and could be lower."]}, "run_times": ["r²SCAN+rVV10 relaxations of the perfect sheet's unit in VASP, at eight lattice constants (3 atoms): 1,317 s on 8 vCPUs (AMD EPYC).", "starting structures, relaxed by the learned potential PET-MAD-S 1.6, 2 runs (72 atoms): 32 to 167 s each on 4 vCPUs (AMD EPYC, Intel Xeon).", "r²SCAN+rVV10 relaxation in VASP, with any trials of other spin states, 8 runs (72 to 74 atoms): 2,685 to 23,058 s each on 32 vCPUs (AMD EPYC, Intel Xeon).", "r²SCAN+rVV10 relaxation in VASP, with any trials of other spin states (2 atoms): 159 s on 8 vCPUs (Intel Xeon).", "a search for resting places and paths, by the learned potential PET-MAD-S 1.6 (74 atoms): 383 s on 8 vCPUs (AMD EPYC).", "single points in VASP, with any trials of other spin states, by r²SCAN+rVV10, rev-vdW-DF2, RPBE+D3(0), 2 runs (72 to 74 atoms): 8,502 to 19,402 s each on 16 vCPUs (AMD EPYC).", "single points in VASP, with any trials of other spin states, by r²SCAN+rVV10, HSE06+D3(BJ), 2 runs (72 to 74 atoms): 15,176 to 17,677 s each on 32 vCPUs (AMD EPYC).", "the guest's vibrations by finite differences, in r²SCAN+rVV10, in VASP (2 atoms): 469 s on 8 vCPUs (AMD EPYC).", "single points in VASP, with any trials of other spin states, by r²SCAN+rVV10, rev-vdW-DF2, RPBE+D3(0) (2 atoms): 358 s on 8 vCPUs (AMD EPYC).", "single points in VASP, with any trials of other spin states, by r²SCAN+rVV10, HSE06+D3(BJ) (2 atoms): 263 s on 8 vCPUs (AMD EPYC).", "single points in VASP, with any trials of other spin states, by r²SCAN+rVV10 (2 atoms): 62 s on 8 vCPUs (AMD EPYC)."]}